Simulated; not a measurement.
{"formula": "Na5TaO5", "space_group": "C2/c", "property": "band gap under pressure", "method": {"name": "r²SCAN, from cells of slightly less and more volume with the shape and atoms relaxed, at 0 K", "program": "our DFT code", "known_error": "In our tests of r²SCAN on nine mostly stiff crystals without moments, the gap's dE/d ln V was on average 1.0 eV from the measured one and its dE/dP 7 meV per GPa, though a soft crystal's error per GPa can be many times that."}, "notes": ["The slopes leave out spin–orbit coupling, which can change them.", "The remaining notes are on the crystal's structure and ground state.", "In a wide-gap oxide of Ti, V, Nb, Ta, Mo or W, the gap in r²SCAN is typically 0 to 15% below the measured edge of absorption, by our tests."], "values": {"gap_slope_with_pressure_meV_per_GPa": 30.3, "gap_slope_with_log_volume_eV": -1.85, "least_direct_gap_slope_with_log_volume_eV": -1.85, "hydrostatic_bulk_modulus_GPa": 61.0}, "structure": {"cell": {"a": 6.264, "b": 10.199, "c": 9.984, "beta": 106.72}, "sites": [["Na", "4e", 0, 0.1699, 0.25], ["Na", "8f", 0.166, 0.3413, 0.0786], ["Na", "8f", 0.1705, 0.1147, 0.5492], ["Ta", "4e", 0, 0.5922, 0.25], ["O", "4e", 0, 0.4067, 0.25], ["O", "8f", 0.1318, 0.3286, 0.6182], ["O", "8f", 0.2033, 0.1068, 0.1047]], "relaxed_in": "r²SCAN", "starting_structure": "a calculated one from the Materials Project"}, "ground_state": {"method": "r²SCAN", "program": "our DFT code", "energy_above_hull_meV_per_atom": 0, "band_gap_eV": 3.08, "band_gap_with_spin_orbit_eV": 3.08, "magnetic_order": "none"}, "notes_on_the_results": {"notes": ["With 2% less and more volume (steps of 0.02 in ln V), and the shape and atoms relaxed, the pressure changes by +1.28 and −1.16 GPa, which is a bulk modulus of 61.0 GPa. Each 1% of volume changes a by 0.26%, b by 0.44% and c by 0.27%, and the angles too.", "The r²SCAN gap changes by +35 meV when squeezed and by −38 meV when stretched, so dE/d ln V is −1.85 eV and dE/dP is 30.3 meV per GPa.", "The gap stays direct, so the least direct gap has nearly the same slope.", "The remaining notes are on the crystal's structure and ground state.", "An estimate puts this formula's other structure higher. It rests on a stored DFT result in ABINIT's r²SCAN, shifted by a fit to the scale of our DFT code's r²SCAN. Only the shift depends on a structure that a learned potential relaxed."]}, "run_times": {"this_property": ["Our DFT code, r²SCAN relaxation in a fixed cell, 7 runs (22 atoms, 135 k-points): from 19 s (3 steps) to 27 s (5 steps) on 16 vCPUs (AMD EPYC), summing to 2.6 min.", "Our DFT code, r²SCAN single point with band energies, 3 runs (22 atoms, bands at 56 k-points): from 9 s to 12 s (both of those: 45 k-points) on 16 vCPUs (AMD EPYC), summing to 31 s.", "Together these used 49 vCPU-minutes."]}}